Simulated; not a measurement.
{"formula": "C13H10ClNO", "space_group": "P2_1", "property": "electric field gradients and quadrupole couplings", "method": {"name": "r²SCAN+rVV10", "program": "dft", "known_error": "In our tests on 74 crystals, 83 quadrupole couplings of various elements lay typically 10% from the measured ones, and within 25% four times in five, though small ones can be far off."}, "notes": ["The gradients are for atoms at rest. Vzz is the tensor's principal value of largest size. A coupling is the size of eQVzz/h, for the isotope's tabulated quadrupole moment Q (Stone, IAEA, INDC(NDS)-0833, 2021). A site's number counts its element's sites in the structure's order.", "Our tests had no ²H, and no ¹⁴N in a molecule. Where water or a CH₃, NH₃ or NH₄ group turns, a measured coupling is an average, and can be far smaller.", "The remaining notes are on the crystal's structure and ground state.", "In a crystal of molecules, the gap in r²SCAN+rVV10 was typically 35 to 45% narrower than by G₀W₀ in our tests."], "values": {"sites": {"C1": {"Vzz_1e21_V_per_m2": 2.48, "asymmetry": 0.24}, "C2": {"Vzz_1e21_V_per_m2": 2.86, "asymmetry": 0.01}, "C3": {"Vzz_1e21_V_per_m2": -3.65, "asymmetry": 0.75}, "C4": {"Vzz_1e21_V_per_m2": 3.92, "asymmetry": 0.55}, "C5": {"Vzz_1e21_V_per_m2": 2.44, "asymmetry": 0.43}, "C6": {"Vzz_1e21_V_per_m2": -2.62, "asymmetry": 0.28}, "C7": {"Vzz_1e21_V_per_m2": 2.68, "asymmetry": 0.28}, "C8": {"Vzz_1e21_V_per_m2": 2.43, "asymmetry": 0.36}, "C9": {"Vzz_1e21_V_per_m2": 2.85, "asymmetry": 0.07}, "C10": {"Vzz_1e21_V_per_m2": 2.83, "asymmetry": 0.27}, "C11": {"Vzz_1e21_V_per_m2": 2.74, "asymmetry": 0.24}, "C12": {"Vzz_1e21_V_per_m2": 3.3, "asymmetry": 0.08}, "C13": {"Vzz_1e21_V_per_m2": 3.03, "asymmetry": 0.14}, "H1": {"Vzz_1e21_V_per_m2": 2.86, "asymmetry": 0.07, "isotope": "2H", "quadrupole_coupling_size_MHz": 0.198, "highest_NQR_line_MHz": 0.151}, "H2": {"Vzz_1e21_V_per_m2": 2.55, "asymmetry": 0.05, "isotope": "2H", "quadrupole_coupling_size_MHz": 0.176, "highest_NQR_line_MHz": 0.134}, "H3": {"Vzz_1e21_V_per_m2": 2.87, "asymmetry": 0.07, "isotope": "2H", "quadrupole_coupling_size_MHz": 0.198, "highest_NQR_line_MHz": 0.152}, "H4": {"Vzz_1e21_V_per_m2": 3.0, "asymmetry": 0.17, "isotope": "2H", "quadrupole_coupling_size_MHz": 0.208, "highest_NQR_line_MHz": 0.165}, "H5": {"Vzz_1e21_V_per_m2": 2.87, "asymmetry": 0.05, "isotope": "2H", "quadrupole_coupling_size_MHz": 0.199, "highest_NQR_line_MHz": 0.152}, "H6": {"Vzz_1e21_V_per_m2": 2.76, "asymmetry": 0.07, "isotope": "2H", "quadrupole_coupling_size_MHz": 0.191, "highest_NQR_line_MHz": 0.146}, "H7": {"Vzz_1e21_V_per_m2": 2.87, "asymmetry": 0.06, "isotope": "2H", "quadrupole_coupling_size_MHz": 0.198, "highest_NQR_line_MHz": 0.152}, "H8": {"Vzz_1e21_V_per_m2": 2.84, "asymmetry": 0.07, "isotope": "2H", "quadrupole_coupling_size_MHz": 0.196, "highest_NQR_line_MHz": 0.151}, "H9": {"Vzz_1e21_V_per_m2": 2.84, "asymmetry": 0.04, "isotope": "2H", "quadrupole_coupling_size_MHz": 0.196, "highest_NQR_line_MHz": 0.149}, "H10": {"Vzz_1e21_V_per_m2": 2.84, "asymmetry": 0.06, "isotope": "2H", "quadrupole_coupling_size_MHz": 0.196, "highest_NQR_line_MHz": 0.15}, "O": {"Vzz_1e21_V_per_m2": -13.9, "asymmetry": 0.32, "isotope": "17O", "quadrupole_coupling_size_MHz": 8.6, "highest_NQR_line_MHz": 2.53}, "N": {"Vzz_1e21_V_per_m2": -6.89, "asymmetry": 0.46, "isotope": "14N", "quadrupole_coupling_size_MHz": 3.4, "highest_NQR_line_MHz": 2.94}, "Cl": {"Vzz_1e21_V_per_m2": 34.3, "asymmetry": 0.12, "Vzz_axis": "towards a neighbouring C", "isotope": "35Cl", "quadrupole_coupling_size_MHz": 67.8, "highest_NQR_line_MHz": 34.0}}}, "structure": {"cell": {"a": 4.212, "b": 11.09, "c": 11.645, "beta": 94.93}, "sites": [["C", "2a", 0.0179, 0, 0.1077], ["C", "2a", 0.0459, 0.3795, 0.8715], ["C", "2a", 0.0856, 0.5865, 0.818], ["C", "2a", 0.1768, 0.2621, 0.4671], ["C", "2a", 0.2072, 0.3447, 0.777], ["C", "2a", 0.2247, 0.1594, 0.6523], ["C", "2a", 0.2488, 0.5554, 0.7237], ["C", "2a", 0.2856, 0.2167, 0.7593], ["C", "2a", 0.3068, 0.4344, 0.7035], ["C", "2a", 0.3205, 0.0409, 0.6366], ["C", "2a", 0.4304, 0.1488, 0.8509], ["C", "2a", 0.4707, 0.9761, 0.7276], ["C", "2a", 0.4788, 0.53, 0.1646], ["H", "2a", 0.0344, 0.8112, 0.0712], ["H", "2a", 0.0006, 0.2989, 0.4014], ["H", "2a", 0.1475, 0.0262, 0.0353], ["H", "2a", 0.1963, 0.7226, 0.4454], ["H", "2a", 0.2703, -0.0008, 0.5527], ["H", "2a", 0.3358, 0.6246, 0.6686], ["H", "2a", 0.3663, 0.4795, 0.0924], ["H", "2a", 0.4423, 0.4097, 0.6319], ["H", "2a", 0.4592, 0.3837, 0.286], ["H", "2a", 0.4762, 0.1916, 0.9346], ["O", "2a", 0.4649, 0.2637, 0.4549], ["N", "2a", 0.0475, 0.219, 0.5593], ["Cl", "2a", 0.0098, 0.7381, 0.8439]], "relaxed_in": "r²SCAN+rVV10", "starting_structure": "a measured one from the Crystallography Open Database"}, "ground_state": {"method": "r²SCAN+rVV10", "program": "dft", "energy_above_hull_meV_per_atom": 238, "magnetic_order": "none"}, "notes_on_the_results": {"notes": ["Among the atoms of Cl, Vzz lies along 2 different directions.", "By Löwdin's projections, Cl's p orbital along the axis of Vzz holds 1.28 electrons, and the two across it 1.94 each on average. These counts move charge from anions to cations, so they compare only between sites with like neighbours, and to about 0.03 electron. In our tests such counts followed large changes of a gradient, but not always those of about 10%."]}, "run_times": {"this_property": ["r²SCAN+rVV10 single point with electric field gradients (52 atoms, 84 k-points): 12 s on 16 vCPUs (AMD EPYC).", "r²SCAN+rVV10 single point (52 atoms, 84 k-points): 19 s on 16 vCPUs (AMD EPYC).", "Together these used 8.3 vCPU-minutes."]}}